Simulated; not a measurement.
{"formula": "Cr5Si3B", "space_group": "P6_3/mcm", "property": "surface energy and work function", "of": {"face": "(1 0 -1 0)", "termination": "Si, with Cr at 0.41 Å beneath it as cut"}, "method": {"name": "r²SCAN on a slab", "program": "dft", "known_error": "In our r²SCAN tests on four faces of Fe and Ni, work functions were 0.25 to 1.0 eV too low, and Fe's mean surface energy matched measurement; other magnets' are untested."}, "notes": ["The slab was started in the crystal's magnetic order, and no other was tried at the face.", "The surface stress is rough: in our test on one face of a metal, it went from 0.8 to 1.9 N/m with the mesh and the thickness.", "The moments are sizes, for each element's outermost atoms, however deep those lie. Each is within a sphere whose radius is about 0.4 of its atom's shortest bond, so a change in that bond at the face changes the value by that alone.", "The cut breaks 36.5 Cr–Si (2.43 to 2.46 Å) and 24.3 Cr–Cr (2.93 Å) bonds per nm², for the two new faces together.", "The slab is bare and stoichiometric. A learned potential (PET-OMat) chose its cut and starting positions, from which r²SCAN relaxed it. A reconstruction may have been missed, and no other thickness was tried.", "The remaining notes are on the crystal's structure and ground state.", "r²SCAN puts the magnetic metals Cr, Fe and Co too low in energy beside many of their compounds, so one that has been made can seem unstable, most of all where that element is among its competing phases.", "r²SCAN can give a metal moments that are too large, or that the real one lacks, and can choose the wrong order."], "values": {"surface_energy_J_per_m2": 2.33, "work_function_eV": 4.7, "tensile_surface_stress_averaged_over_directions_N_per_m": 3.4, "outer_atoms_move_out_from_slab_middle_A": {"Si": 0.03}, "moment_within_spheres_of_topmost_atoms_μB": {"Cr": 1.51}, "their_moment_within_spheres_in_the_crystal_μB": {"Cr": 0.78}}, "structure": {"cell": {"a": 6.982, "c": 4.711}, "sites": [["Cr", "4d", "1/3", "2/3", 0], ["Cr", "6g", 0.2469, 0, 0.25], ["Si", "6g", 0.5986, 0, 0.25], ["B", "2b", 0, 0, 0]], "relaxed_in": "r²SCAN", "starting_structure": "a calculated one from the Materials Project", "slab": {"atoms": 36, "thickness_A": 12.1, "surface_cell": {"a": 4.71, "b": 6.98, "gamma": 90.0}}}, "ground_state": {"method": "r²SCAN", "program": "dft", "energy_above_hull_meV_per_atom": 35, "magnetic_order": "ferromagnetic"}, "run_times": {"this_property": ["The learned potential PET-OMat, first guess at the structure, which DFT may not use (18 atoms): 10 s on 4 vCPUs (AMD EPYC).", "The learned potential PET-OMat, screening and relaxations of candidate slabs, 4 runs: from 40 s (at most 96 atoms, 1 face) to 3.0 min (at most 96 atoms, 9 faces) on 16 vCPUs (AMD EPYC), summing to 6.0 min.", "r²SCAN relaxation in a fixed cell, 4 runs (spin-polarised, cell with vacuum): from 89 s (36 atoms, 48 k-points, 5 steps) to 19 min (54 atoms, 30 k-points, 16 steps) on 16 vCPUs (AMD EPYC), summing to 24 min.", "r²SCAN single point, 7 runs (spin-polarised): from 21 s (18 atoms, 896 k-points) to 7.5 min (54 atoms, 56 k-points, cell with vacuum) on 16 vCPUs (AMD EPYC), summing to 15 min.", "Together these used 12 vCPU-hours.", "These runs were for 4 cuts of its faces together."]}}